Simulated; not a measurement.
{"formula": "MnPt2Zn8", "space_group": "Immm", "property": "magnetic ground state among collinear orders", "method": {"name": "r²SCAN", "program": "dft", "known_error": "On metals of V to Ni other than oxides and halides in our tests, it told rightly whether a magnet has a net moment or is an antiferromagnet in 82 of 96, made strong magnets' net moments 14% too large on average, and gave moments to 13 of 22 that have no magnetic order. Its competing phases and elements may have used any of our builds. Put on one zero, their energies agreed within 0.13 meV per atom in nine of ten, but about one magnetic run in fifty ended in another state."}, "notes": ["The moments are spins alone, and a site's is that within a sphere whose radius is about 0.4 of its atom's shortest bond.", "The values with spin–orbit coupling rest on a further run, with no atom moved and the spins started along c. All the others leave it out.", "Plain r²SCAN's moments in the antiferromagnetic metals that we tested were about right where the measured ones are large, but 1 to 2 μB too high where those are about 2 μB or less. Plain r²SCAN also gives moments, small or large, to many metals that have no magnetic order."], "caution": "Some of these results are doubtful; see the notes after them.", "structure": {"cell": {"a": 4.289, "b": 7.106, "c": 10.477}, "sites": [["Mn", "2a", 0, 0, 0], ["Pt", "4i", 0, 0, 0.278], ["Zn", "4h", 0, 0.1837, 0.5], ["Zn", "4j", 0.5, 0, 0.1386], ["Zn", "8l", 0, 0.3081, 0.1425]], "relaxed_in": "r²SCAN", "starting_structure": "a calculated one from the Alexandria database"}, "values": {"magnetic_order": "antiferromagnetic", "kind_of_order_is_decided_in_this_method": true, "net_moment_μB_per_formula_unit": 0.0, "site_moments_μB": {"Mn": [3.64, -3.64], "Pt": [0.08, -0.08]}, "with_spin_orbit": {"sizes_of_spin_moments_μB": {"Mn": 3.63}}, "without_it_on_the_same_k_points": {"sizes_of_spin_moments_μB": {"Mn": 3.64}}, "list_of_orders": [{"order": "the ground state's order (spins opposed in none of the Mn–Mn pairs at 4.27 Å, all at 6.71 Å and none at 7.11 Å)", "energy_meV_per_magnetic_atom": -94}, {"order": "spins opposed in none of the Mn–Mn pairs at 4.27 Å, half at 6.71 Å and all at 7.11 Å", "energy_meV_per_magnetic_atom": -32}, {"order": "parallel spins", "energy_meV_per_magnetic_atom": 0}, {"order": "spins opposed in all of the Mn–Mn pairs at 4.27 Å, half at 6.71 Å and none at 7.11 Å", "energy_meV_per_magnetic_atom": 47}]}, "ground_state": {"method": "r²SCAN", "program": "dft", "energy_above_hull_meV_per_atom": 42}, "notes_on_the_results": {"notes": ["By their coarse meshes of k-points, the list's energies can be several meV off.", "Spins are parallel out to 4.29 Å, and opposed in all of the Mn–Mn pairs at 6.68 Å and in none at 7.11 Å. The spins form alternating (001) layers, 5.2 Å apart.", "This is the lowest state found from five collinear starts. The list's distances and energies, per Mn, are from rougher runs with fewer k-points, on the structure relaxed from parallel spins. With the two compared states relaxed and with the full k-points, this state lies 96 meV per Mn below parallel spins. The list leaves out further states, from +47 up."]}}